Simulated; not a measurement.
{"formula": "La4PdAl12", "space_group": "Im-3m", "property": "optical response and colour of a metal", "method": {"name": "r²SCAN", "program": "dft", "known_error": "In our tests on 21 metals, its reflectance near 633 nm missed the measured one by 4 percentage points in the median, but by 19 to 28 in copper, TiN and AuAl₂, and in an earlier test by 38 in VN."}, "notes": ["The spectrum is that of independent particles, without local fields or spin–orbit coupling. The free electrons' damping isn't calculated, but taken as 0.1 eV. The transitions between bands are smeared by 0.1 eV, and their lifetimes, which would smooth peaks and dips, are left out.", "A reflectance is a flat surface's at normal incidence, and the colour is that of its mirror reflection in daylight. They and ε are means over polarisations. The film is free-standing and has that mean ε, and the sunlight is AM1.5G. The sphere is far smaller than the wavelength, and a value for a range is a mean over photon energy.", "r²SCAN misplaces the f levels of La, so the transitions from or to them are unreliable.", "The lowest plasmon is taken as the first energy at which ε₁ rises through zero with an ε₂ under 2, or under 5 if that zero is sharp. The strongest peak of energy loss can lie far higher. Over 8 eV ε₁ often grazes zero, so the plasmon can be many eV wide, and another zero could have counted. Its energy hasn't been tested against measurement."], "structure": {"cell": {"a": 8.934}, "sites": [["La", "8c", 0.25, 0.25, 0.25], ["Pd", "2a", 0, 0, 0], ["Al", "12d", 0.25, 0, 0.5], ["Al", "12e", 0.2942, 0, 0]], "relaxed_in": "r²SCAN", "starting_structure": "a guess, made by putting other elements into a known structure and scaling its cell"}, "values": {"unscreened_plasma_energy_of_free_electrons_eV": 2.99, "lowest_plasmon_eV": 14.01, "interband_onset_eV": null, "reflectance_percent": {"450 nm": 61, "550 nm": 63, "633 nm": 60, "650 nm": 60}, "permittivity_at_633_nm": {"ε1": -1.6, "ε2": 28}, "interband_ε2": {"0.5 eV": 75, "0.75 eV": 52, "1 eV": 46, "1.25 eV": 34, "1.5 eV": 31, "2 eV": 27, "3 eV": 17, "5 eV": 8.0}, "plasmonic_quality_−ε1/ε2_at_633_nm": 0.06, "colour_CIELAB": {"L*": 83, "a*": -3, "b*": 0, "C*": 3}, "sunlight_absorbed_by_an_opaque_piece_percent": 37, "daylight_through_a_10_nm_film_percent": 15, "absorption_of_a_small_sphere_in_water_um2_per_um3": {"400 to 700 nm": 12, "700 to 1350 nm": 4.2}, "mean_interband_ε2_from_800_to_2500_nm": 44}, "ground_state": {"method": "r²SCAN", "program": "dft", "energy_above_hull_meV_per_atom": 79, "magnetic_order": "none"}, "notes_on_the_results": {"notes": ["The mean ε₁ first rises through zero at 1.38 eV, but with an ε₂ of 30 that is too damped to count as a plasmon. The lowest zero that is sharp, or has little loss, is the plasmon at 14.01 eV.", "Up to 8 eV, the mean ε₂ of the transitions between bands has a local peak of 9.1 at 5.6 eV. It is already over 1 at 0.3 eV, the lowest energy that is looked at, so no onset is given. A clear window, in which it stays under 1 just above the plasmon, is looked for only where the plasmon lies under 5 eV.", "Between 0.5 and 5 eV, a small sphere of it in water absorbs with its most prominent peak at 4.24 eV, where its cross-section for each volume is 74 μm² per μm³ and ε is −3.1 + 6.1i. The sphere's plasmon needs ε₁ near −3.5 and a small ε₂."]}, "run_times": {"this_property": ["r²SCAN single point with independent-particle optics (17 atoms, 6×6×6 k-mesh, 205 bands, k·p interpolation between the k-points): 73 s on 4 vCPUs (AMD EPYC)."]}}